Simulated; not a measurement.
{"formula": "Zn2Ga3Al", "space_group": "P2_1/m", "property": "orbital make-up of the electronic states", "method": {"name": "r²SCAN, with Löwdin's projections of the states", "program": "our DFT code", "known_error": "In our tests on 61 crystals, our DFT code and VASP agreed within 0.05 eV on a centre and 1 point on a share nine times in ten, but another choice of orbitals often changes a share by 10 to 60% of itself, and typically moves a centre by 0.1 eV, or by 0.3 for an early metal's d and 0.7 for a metal's p."}, "notes": ["Our DFT code projects the states on free atoms' orbitals, made orthogonal by Löwdin's method, and our own script averages over energy, so counts and shares are approximate.", "A shell's centre is the mean energy of the middle 80% of its filled states, over all its element's atoms, and its marks are the means around their 10% and 90% points. Its count includes its share of the bonds, so a formally empty shell has one too.", "In our tests against measurement (in arXiv:1505.05245 and arXiv:2007.11150), r²SCAN put the d states of Zn and Cd 1.6 to 3.2 eV too high.", "Energies are from the Fermi level, and states are counted down to −17 eV. A shell may have gaps between its marks, so its centre is a mean and needn't be a level. Weight in a distant band can pull a mark far out, and the centre too.", "Densities of states are of both spins, and are converged to about 5%, except beside narrow peaks and in dips. Those at the Fermi level are averaged over about 0.1 eV, so beside a steep edge they take in its tail.", "The rest of the states lies in shells that aren't named, such as most elements' outer s, or in no orbital, as between the atoms. Most metals' empty p shells aren't projected on, so their neighbours' counts and shares take in part of that weight."], "caution": "The crystal's structure or ground state is in some doubt; see the notes after the results.", "structure": {"cell": {"a": 4.854, "b": 4.305, "c": 10.382, "beta": 93.28}, "sites": [["Zn", "2e", 0.0558, 0.25, 0.0724], ["Zn", "2e", 0.5814, 0.25, 0.4359], ["Ga", "2e", 0.0699, 0.25, 0.5676], ["Ga", "2e", 0.1199, 0.25, 0.823], ["Ga", "2e", 0.5422, 0.25, 0.1681], ["Al", "2e", 0.5993, 0.25, 0.702]], "relaxed_in": "r²SCAN", "starting_structure": "a calculated one from the Alexandria database"}, "values": {"filled_shells": {"Zn 3d": {"electrons_per_atom": 9.9, "centre_eV": -7.88, "lower_mark_eV": -8.3, "upper_mark_eV": -7.4}, "Ga 4s": {"electrons_per_atom": 1.2, "centre_eV": -6.39, "lower_mark_eV": -10.2, "upper_mark_eV": -1.6}, "Ga 4p": {"electrons_per_atom": 2.4, "centre_eV": -3.77, "lower_mark_eV": -8.5, "upper_mark_eV": -0.8}, "Al 3p": {"electrons_per_atom": 2.2, "centre_eV": -4.52, "lower_mark_eV": -9.2, "upper_mark_eV": -1.0}}, "states_at_the_fermi_level_per_eV_per_atom": 0.22, "mean_states_per_eV_per_atom_in_ranges_from_the_fermi_level": {"−1.5 to 0 eV": 0.31, "−0.3 to 0 eV": 0.24, "0 to 0.3 eV": 0.23, "0 to 1.5 eV": 0.32}, "shares_at_the_fermi_level_percent": {"Ga 4p": 51, "Ga 4s": 13, "Al 3p": 13, "Zn 3d": 1, "the rest": 21}, "states_at_the_fermi_level_per_eV_per_atom_of_its_element": {"Zn 3d": 0.009, "Ga 4s": 0.059, "Ga 4p": 0.23, "Al 3p": 0.17}}, "ground_state": {"method": "r²SCAN", "program": "our DFT code", "energy_above_hull_meV_per_atom": 70, "magnetic_order": "none"}, "notes_on_the_results": {"notes": ["Within 1.5 eV of the Fermi level the density of states, per eV and atom and averaged over about 0.1 eV, is highest (0.39) at the upper end of that range. Within 1.5 eV of the Fermi level it is lowest (0.22) at +0.10 eV.", "The remaining notes are on the crystal's structure and ground state.", "The crystal's relaxation moved far from the starting structure."]}, "run_times": {"this_property": ["Our DFT code, r²SCAN single point with density of states (12 atoms, 256 k-points, 1,470-point k-mesh for the density of states): 30 s on 16 vCPUs (AMD EPYC)."]}}